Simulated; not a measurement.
{"formula": "Y2Fe3Ru", "space_group": "P6_3/mmc", "property": "Mössbauer parameters", "of": {"nucleus": "99Ru"}, "method": {"name": "r²SCAN", "program": "dft", "known_error": "In our tests its isomer shifts missed 11 measured ones by 0.06 mm/s on average, of a range of 1.9."}, "notes": ["The parameters are for atoms at rest. Velocities are for the γ ray of 89.4 keV. The coupling is eQVzz, for the excited level's tabulated quadrupole moment Q of +231 mb (Stone, IAEA, INDC(NDS)-0833, 2021).", "The hyperfine field rests on the calculated magnetic order, leaves out its orbital and dipolar parts, which can be as large, and isn't given as a value. In our tests on two oxides, with parallel spins, it was 0.9 and 2.9 times the measured one.", "The isomer shift is against Ru metal, from the density at the nucleus by a straight line that is fitted to the measured shifts of 11 sites. Four of those are complex ions, which we calculated in salts of our own choice. We haven't compared this nucleus's calculated couplings with measured ones.", "The gradients are those of the magnetic state, whose order, uneven filling of the orbitals or slight distortion can give a site a gradient or an asymmetry that the structure's symmetry forbids.", "The remaining notes are on the crystal's structure and ground state.", "r²SCAN puts the magnetic metals Cr, Fe and Co too low in energy beside many of their compounds, so one that has been made can seem unstable, most of all where that element is among its competing phases.", "r²SCAN can give a metal moments that are too large, or that the real one lacks, and can choose the wrong order."], "structure": {"cell": {"a": 5.205, "c": 8.761}, "sites": [["Y", "4f", "1/3", "2/3", 0.0635], ["Fe", "6h", 0.8347, 0.6694, 0.25], ["Ru", "2a", 0, 0, 0]], "relaxed_in": "r²SCAN", "starting_structure": "a calculated one from the Alexandria database"}, "values": {"sites": {"Ru": {"isomer_shift_mm_per_s": 0.04, "quadrupole_coupling_mm_per_s": -0.47, "Vzz_1e21_V_per_m2": -6.03, "asymmetry": 0, "Vzz_axis": "along c", "contact_hyperfine_field_T": null}}}, "ground_state": {"method": "r²SCAN", "program": "dft", "energy_above_hull_meV_per_atom": 77, "magnetic_order": "ferromagnetic"}, "notes_on_the_results": {"notes": ["At Ru the calculation gives a contact hyperfine field of −49.2 T, counted as positive along the crystal's net spin moment.", "By Löwdin's projections, Ru's d orbitals hold 7.55 electrons, and dxy + dx²−y² − (dxz + dyz)/2 − dz² is +0.13, with z along the axis of Vzz. These counts move charge from anions to cations, so they compare only between sites with like neighbours, and to about 0.03 electron. A positive imbalance makes Vzz more positive, but uneven p orbitals, which aren't counted, often outweigh it."]}, "run_times": {"this_property": ["r²SCAN single point with electric field gradients, 2 runs (12 atoms, spin-polarised): 24 s (600 k-points) and 26 s (1,152 k-points) on 16 vCPUs (AMD EPYC).", "r²SCAN single point (12 atoms, 600 k-points, spin-polarised): 27 s on 16 vCPUs (AMD EPYC).", "Together these used 21 vCPU-minutes."]}}